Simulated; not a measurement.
{"formula": "MnCuSb2", "space_group": "P-3m1", "property": "plasma frequency and Fermi velocity", "method": {"name": "r²SCAN", "program": "The DFT code and BoltzTraP2 26.3.1", "known_error": "In our tests on 28 metals, its plasma frequencies missed the measured ones by 13% in the median and were mostly too high, most of all in the magnets Fe and FeSn, at 1.7 and 2.6 times the measured."}, "notes": ["BoltzTraP2 interpolated the bands from 946 irreducible k-points. The sums over the Fermi surface are at 300 K, without spin–orbit coupling. The plasma frequency is Drude's, unscreened. All electrons are taken to have one mean free path λ, which isn't calculated. Correlations that make electrons heavier are left out.", "These are the figures of the magnetic order that is given, and can change much with that order.", "The remaining notes are on the crystal's structure and ground state.", "r²SCAN can give a metal moments that are too large, or that the real one lacks, and can choose the wrong order."], "structure": {"cell": {"a": 4.136, "c": 5.46}, "sites": [["Mn", "1a", 0, 0, 0], ["Cu", "1b", 0, 0, 0.5], ["Sb", "2d", "1/3", "2/3", 0.248]], "relaxed_in": "r²SCAN", "starting_structure": "a calculated one, made by putting other elements into a structure from the Materials Project or the Crystallography Open Database and relaxing it with the learned potential PET-OMat"}, "values": {"plasma_frequency_eV": 4.69, "rms_fermi_velocity_1e5_m_per_s": 6.56, "resistivity_times_mean_free_path_1e-16_ohm_m2": 15.5, "lowest_plasma_frequency_eV": 4.1, "highest_plasma_frequency_eV": 4.95, "resistivity_times_mean_free_path_along_best_axis_1e-16_ohm_m2": 14.0, "resistivity_times_mean_free_path_along_worst_axis_1e-16_ohm_m2": 19.8}, "ground_state": {"method": "r²SCAN", "program": "dft", "energy_above_hull_meV_per_atom": 45, "magnetic_order": "antiferromagnetic"}, "notes_on_the_results": {"notes": ["The plasma frequency is 4.95 eV in the ab plane and 4.10 along c, with a root mean square of 4.69. On their own k-mesh, these sums have 0.39 states per eV and atom at the Fermi level.", "The resistivity times λ is 14.0 × 10⁻¹⁶ Ω m² in the ab plane and 19.8 along c, with a harmonic mean of 15.5."]}, "run_times": {"this_property": ["r²SCAN single point with band energies, 8 runs (8 atoms, 576 k-points, spin-polarised): from 13 s (bands at 68 k-points) to 35 s (bands at 320 k-points) on 16 vCPUs (AMD EPYC), summing to 3.5 min.", "BoltzTraP2, band interpolation and Boltzmann transport, 4 runs (8 atoms, 12 bands): from 10 s (68 irreducible k-points) to 18 s (946 irreducible k-points) on 4 vCPUs (AMD EPYC), summing to 50 s.", "Together these used 59 vCPU-minutes."]}}